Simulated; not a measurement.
{"formula": "Al4SbAs3", "space_group": "P-43m", "property": "point defect", "of": {"defect": "As on Sb's site"}, "method": {"name": "r²SCAN+rVV10 supercell at one k-point, searched from several starting structures in PBEsol, corrected for its size, and set against HSE06's band edges", "program": "VASP 6.6.1, with our DFT code for the band edges and the permittivity, and pydefect 0.10.1 for the correction", "known_error": "This sort of defect wasn't checked systematically, but donors' levels deeper than 0.1 eV were 0.4 eV from measured ones on average, and anion vacancies' 0.6 eV; formation energies were 0.5 eV off for Schottky and Frenkel pairs, nearly all in halides, and a like calculation of neutral oxygen vacancies was 0.8 eV off."}, "notes": ["Charges from +2 to −2 were calculated, in a supercell of 48 atoms whose images lie 10.0 Å apart. There, at one mean-value k-point, away from Γ, VASP relaxed 13 defect structures with PBEsol, and then, with r²SCAN+rVV10, the best at each charge that the defect held. A relaxation stops, often at its first step in the second functional, once it is predicted to gain under 4 meV more in the first or 8 meV in the second, and that gain is counted. One that runs out of steps may have up to 50 meV left. The size correction (after Kumagai and Oba) uses a static permittivity of 10.7.", "An electron that might trap itself beside it wasn't sought. Only the nearest neighbours are listed, so longer bonds may be left out.", "The remaining notes are on the crystal's structure and ground state.", "Without spin–orbit coupling, a narrow gap in r²SCAN+rVV10 of a compound of Sb, Te, Hg or Tl can be too wide as well as too narrow.", "With spin–orbit coupling a gap in r²SCAN+rVV10 is usually too narrow, so it needn't be nearer the real one than the gap without."], "caution": "Some of these results are doubtful; see the notes after them.", "structure": {"cell": {"a": 5.79}, "sites": [["Al", "4e", 0.2591, 0.2591, 0.2591], ["Sb", "1a", 0, 0, 0], ["As", "3c", 0, 0.5, 0.5]], "relaxed_in": "r²SCAN+rVV10", "starting_structure": "an ordered model of a disordered alloy, made by putting other elements into a structure from the Materials Project or the Crystallography Open Database and relaxing it with the learned potential PET-OMat"}, "values": {"host_band_gap_eV": 1.36, "stable_charges": [0], "transition_levels": [], "formation_energy_with_fermi_level_at_valence_band_top_eV": {"0": -0.25}, "formation_energy_with_fermi_level_in_mid_gap_eV": -0.25, "growth_for_these_energies": {"favours_the_defect": "most", "chemical_potentials_from_elements_at_0_K_eV": {"As": -0.74, "Sb": 0.0}, "in_equilibrium_with": ["the phases into which the crystal would decompose, in its place", "solid AlAs from the Materials Project"]}}, "ground_state": {"method": "r²SCAN+rVV10", "program": "our DFT code", "energy_above_hull_meV_per_atom": 30, "magnetic_order": "none"}, "repeats": [{"of": "the study of a defect", "report": ["With r²SCAN+rVV10, our DFT code recomputed the charge states that are stable or nearly so, on VASP's structures, with its own PAW files and elemental energies. The conditions of growth, the permittivity and HSE06's shift of the band edges weren't recomputed. Our DFT code's orbitals weren't examined, so VASP's runs decide which states count, and which of them move with a band edge. VASP's values are in brackets. Counting from the valence-band top, it has no level in the gap. The defect's formation energy in mid-gap is −0.23 eV (−0.25 eV).", "VASP finds no donor level, and the states that our DFT code repeated give none. VASP finds no acceptor level, and the states that our DFT code repeated give none."], "run_times": {"this_calculation": ["Our DFT code, r²SCAN+rVV10 single point, 2 runs (48 atoms, 1 k-point): 18 to 19 s each on 4 vCPUs (AMD EPYC).", "Our DFT code, r²SCAN+rVV10 single point with band energies, 2 runs (8 atoms, 5×5×5 k-mesh): 7 s (bands at 4 k-points) and 10 s (bands at 26 k-points) on 4 vCPUs (AMD EPYC).", "Together these used 3.6 vCPU-minutes."]}}], "notes_on_the_results": {"notes": ["Its formation energy is below zero at every Fermi level, so either the crystal takes up this defect in bulk, or a competing phase that would limit it isn't listed.", "Aligned by the mean electrostatic potential, HSE06's valence-band top lies 0.23 eV below r²SCAN+rVV10's, and its conduction-band bottom 0.08 eV above r²SCAN+rVV10's, whose gap is 1.05 eV with the supercell's settings. These values leave out spin–orbit coupling, which narrows the ground state's gap by 0.14 eV. Unless it is said below, a deep level stays put while those edges move, so its depth changes by that edge's shift.", "The defect is neutral at every Fermi level, with no level in the gap.", "At a charge of 0, it has 4 Al at 2.46 Å, where Sb had 4 Al at 2.60 Å.", "These energies put the crystal 30 meV per atom above its competing phases of other formulas, so it is taken as level with them, which narrows the chemical potentials' range or fixes them.", "With the Fermi level at the valence-band top, the formation energy is 1.76 eV at a charge of +2. By these runs that charge is never stable, and in a larger cell the defect may not keep it."]}, "run_times": {"this_property": ["Our DFT code, r²SCAN single point, 2 runs (8 atoms): 7 s (54 k-points) and 8 s (256 k-points) on 4 vCPUs (AMD EPYC).", "Our DFT code, r²SCAN single point with band energies, 3 runs (8 atoms): from 5 s (54 k-points, bands at 2 k-points) to 8 s (54 k-points, bands at 19 k-points) on 4 vCPUs (AMD EPYC), summing to 19 s.", "Our DFT code, HSE06 single point with band energies (8 atoms, 5×5×5 k-mesh, bands at 1 k-point): 29 s on 16 vCPUs (AMD EPYC).", "Our DFT code, r²SCAN DFPT Γ-point phonons, permittivity and Born charges with their ground state (8 atoms, 108 k-points, 500-point k-mesh for the density and further k-points of its own for the field's response): 20 s on 16 vCPUs (AMD EPYC).", "pydefect, finite-size charge corrections, 13 runs: 2 to 3 s each on 4 vCPUs (Intel Xeon), summing to 27 s.", "Its runs, timed or not, include those on the perfect crystal, and any on an element, but not those behind its hull of competing phases."]}}